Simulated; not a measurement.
{"formula": "Ca3P4", "space_group": "Fdd2", "property": "band gap under pressure", "method": {"name": "r²SCAN, from cells of slightly less and more volume with the shape and atoms relaxed, at 0 K", "program": "dft", "known_error": "In our tests of r²SCAN on nine mostly stiff crystals without moments, the gap's dE/d ln V was on average 1.0 eV from the measured one and its dE/dP 7 meV per GPa, though a soft crystal's error per GPa can be many times that."}, "values": {"gap_slope_with_pressure_meV_per_GPa": -38.3, "gap_slope_with_log_volume_eV": 2.04, "least_direct_gap_slope_with_log_volume_eV": 1.4, "hydrostatic_bulk_modulus_GPa": 53.4}, "structure": {"cell": {"a": 13.7, "b": 16.463, "c": 5.55}, "sites": [["Ca", "8a", 0, 0, 0], ["Ca", "16b", 0, 0.168, 0.481], ["P", "16b", 0.0833, 0.4991, -0.0003], ["P", "16b", 0.088, 0.3283, 0.4908]], "relaxed_in": "r²SCAN", "starting_structure": "a guess, made by putting other elements into another crystal's structure, and relaxing or resizing it with learned potentials"}, "ground_state": {"method": "r²SCAN", "program": "dft", "energy_above_hull_meV_per_atom": 25, "band_gap_eV": 1.09, "magnetic_order": "none"}, "notes_on_the_results": {"notes": ["With 2% less and more volume (steps of 0.02 in ln V), and the shape and atoms relaxed, the pressure changes by +1.12 and −1.02 GPa, which is a bulk modulus of 53.4 GPa. Each 1% of volume changes a by 0.35%, b by 0.30% and c by 0.35%.", "The r²SCAN gap changes by −43 meV when squeezed and by +39 meV when stretched, so dE/d ln V is 2.04 eV and dE/dP is −38.3 meV per GPa.", "The least direct gap changes by −29 meV when squeezed and by +27 meV when stretched, so its dE/d ln V is 1.40 eV and its dE/dP is −26.3 meV per GPa.", "The remaining notes are on the crystal's structure and ground state.", "At its size, the gap in r²SCAN is typically 20 to 40% too narrow, by our tests, and can be under half the real one."]}, "run_times": {"this_property": ["r²SCAN relaxation in a fixed cell, 6 runs (14 atoms, 160 k-points): from 14 s (1 step) to 23 s (4 steps) on 16 vCPUs, summing to 1.9 min.", "r²SCAN single point with band energies, 3 runs (14 atoms, 32 k-points, bands at 46 k-points): 17 to 21 s each on 4 vCPUs (AMD EPYC), summing to 57 s.", "Together these used 35 vCPU-minutes."]}}